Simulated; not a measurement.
{"material": "amorphous SiO₂/largely crystalline HfO₂ with an oxide layer of 50% Al and 50% Sc", "family": "dipole layers between amorphous silica and largely crystalline hafnia", "design": {"dopant": "Sc", "codopant": "Al", "share": 50}, "added_cations_1e14_per_cm2": {"Al": 3.63, "Sc": 3.63}, "method": "Learned potentials made this structure. NEP89 quenched the two films, and PET-MAD relaxed them, and then, with every mass set to 25 u, melted the middle of the stack at 5000 K, held it at 3200 K for 4.5 ps, cooled it to 1400 K in 9 ps and then to 100 K, and relaxed it. r²SCAN at 500 eV (PAW, Γ point, dipole correction) then relaxed it for up to 12 steps, towards 0.12 eV/Å. Atoms tagged 0 stayed where the potentials put them, and those tagged 2 moved as one body. The undoped stacks' and crystalline oxides' values were calculated beforehand in the DFT code, with the same PAW files. A threshold shift is the vacuum step of a blank, which is the same stack with a layer of HfO₂, less this stack's.", "check_against_measurements": "This method missed its check: for six elements, differences between mean shifts were 0.32 V off, where 0.25 was allowed and predicting no change gives 0.44. That supports a large change's direction, and not its size. The other quantities are unchecked. Measured with Al alone, in other stacks: +40 mV for each 10¹⁴/cm² (Suarez-Segovia et al., IEEE Electron Device Letters), and +0.12 V for 0.56 nm of its oxide (Zheng et al., IEEE Transactions on Electron Devices, 2022). Measured with Sc alone, in other stacks: −0.05 V for a whole film of its oxide, with fixed charge taken out (Adachi et al., ECS Transactions 11(4), 157, 2007).", "limits": "There is no silicon channel, gate metal or fixed charge, and the layer was put at the interface by hand. The potentials have no explicit long-range electrostatics. PET-MAD's energies favour large dipoles more than r²SCAN's do, so it probably exaggerates differences between layers. The slab's free faces can set its gap. The melt's height is fixed by an assumed volume for each oxide, which the added thickness mostly repeats.", "note": "This is one small glass. Its step scatters from glass to glass by 0.6 to 1.2 V, depending on the layer, so only the mean of many is a prediction. A state's shares are as the DFT code divides it among the atoms, and another division would give other shares.", "zero_of_the_shifts": "The blank only adds HfO₂ to HfO₂, which should shift nothing, yet its vacuum step lies 0.26 ± 0.05 V from that of the stack with no layer, for an unknown cause. So the zero of these shifts is unsure by about that much, and those from the blank were mostly more negative than the measured ones. This layer's mean shift is negative from the blank and positive from the stack with no layer, so the calculation doesn't show which way it moves a threshold.", "threshold_shift_of_all_cells_V": {"mean": -0.108, "standard_error": 0.071, "cells": 127, "mean_from_the_stack_with_no_layer": 0.156}, "r2SCAN": {"vacuum_step_hafnia_less_silica_eV": -0.991, "slab_gap_eV": 4.177, "highest_filled_state_shares": {"O": 0.95, "Si": 0.0, "Hf": 0.05, "Sc": 0.0, "Al": 0.0}, "lowest_empty_state_shares": {"O": 0.35, "Si": 0.01, "Hf": 0.12, "Sc": 0.5, "Al": 0.02}, "threshold_shift_V": -0.85, "largest_force_left_eV_per_angstrom": 0.106, "dopants": {"Al": {"effective_coordination_number": 3.92, "oxygen_bond_angstrom": 1.772, "share_of_its_oxygens_on_Si": 0.47, "share_of_its_oxygens_on_Hf": 0.8}, "Sc": {"effective_coordination_number": 4.28, "oxygen_bond_angstrom": 2.036, "share_of_its_oxygens_on_Si": 0.22, "share_of_its_oxygens_on_Hf": 0.83}}, "Si_O_Si_bridges": 40, "oxygens_on_one_Si": 16, "O_O_bonds": 0}, "structure_from_the_learned_potentials": {"cell_angstrom": [10.5, 10.5, 29.0], "elements": "O Si O Si O O Si Si O Si O Si O O O O Si O O O O Si Si O O O Si O O O O O Si O O O O Si O O O O Si O O Si Si Si O O O Si O O Si O O O O O O Si Si O O O O O Si Si Si Si O Hf O O Hf O O O Hf Hf O O O Hf O Hf O Hf O O Hf O O O O Hf O O O O O Hf Hf O O Hf Hf O O Hf Hf O Hf O O Hf O O O O O O O O Hf O Hf O Hf O O O O O O Hf O O O Hf Hf Hf Sc O O O O Al Al O O Al Sc Sc O Sc O O O O Al O", "tags": "00111000011111000101011110011001010101110110101111110011011000000000001111222222211212111121222212111111212122222222212111122221112212121111211111111111111111111111", "positions_angstrom": [[10.264, 2.8, 5.572], [2.263, 7.018, 7.116], [0.855, 8.655, 15.92], [8.997, 1.137, 10.899], [3.541, 2.348, 12.996], [3.798, 2.827, 8.361], [10.419, 5.594, 7.611], [8.931, 3.667, 6.08], [3.517, 6.931, 6.113], [8.078, 7.196, 14.8], [5.278, 1.488, 10.124], [4.02, 2.465, 9.916], [8.254, 4.612, 12.01], [1.309, 8.561, 10.697], [2.628, 7.058, 8.696], [5.298, 7.05, 7.937], [6.586, 6.3, 8.529], [0.837, 2.004, 15.696], [7.691, 7.498, 8.594], [8.729, 6.775, 10.853], [1.378, 5.684, 6.933], [7.875, 3.462, 17.783], [4.277, 9.051, 11.868], [9.102, 2.528, 10.073], [10.457, 0.472, 10.697], [4.754, 1.205, 6.419], [3.985, 2.627, 6.756], [7.668, 0.397, 10.307], [1.175, 1.418, 12.824], [5.816, 10.239, 8.39], [1.142, 0.468, 6.202], [7.82, 8.543, 13.977], [9.658, 3.0, 8.642], [3.232, 10.27, 12.074], [2.437, 2.69, 6.208], [5.667, 3.983, 13.357], [10.167, 6.987, 8.388], [7.453, 5.854, 11.336], [4.425, 3.72, 10.87], [8.863, 1.118, 12.522], [7.506, 3.908, 5.294], [1.804, 6.138, 11.154], [6.11, 0.136, 9.952], [3.308, 9.922, 7.512], [0.368, 4.565, 13.065], [5.055, 7.336, 6.349], [0.347, 9.612, 9.973], [9.033, 7.491, 9.443], [6.589, 5.578, 9.978], [8.803, 3.384, 14.188], [9.388, 8.995, 9.763], [4.329, 3.673, 12.486], [1.452, 8.335, 6.608], [1.031, 9.946, 8.608], [2.356, 7.358, 10.29], [2.691, 1.801, 10.581], [5.306, 8.948, 6.126], [3.782, 7.913, 10.837], [6.352, 6.475, 12.342], [5.923, 6.235, 5.484], [10.247, 4.506, 8.794], [1.723, 9.815, 7.186], [6.281, 4.722, 6.055], [6.855, 5.044, 7.544], [4.933, 3.802, 6.127], [8.547, 2.899, 7.463], [9.44, 5.187, 6.39], [0.447, 2.175, 8.056], [0.943, 2.064, 6.487], [4.836, 10.209, 7.084], [2.606, 1.276, 12.143], [9.255, 4.701, 13.314], [3.075, 0.632, 17.566], [3.069, 1.68, 15.891], [0.661, 6.47, 23.643], [0.656, 8.912, 23.704], [9.41, 2.524, 23.281], [2.406, 6.519, 21.684], [4.156, 6.469, 23.641], [2.408, 1.272, 21.7], [2.406, 7.765, 23.273], [2.846, 3.97, 19.061], [8.81, 2.16, 17.328], [9.407, 9.244, 21.891], [6.603, 6.445, 15.038], [5.909, 2.524, 23.282], [4.253, 0.036, 19.996], [5.888, 1.35, 19.528], [0.569, 4.878, 16.247], [2.552, 8.678, 14.985], [5.904, 6.523, 21.683], [7.021, 3.914, 16.432], [0.66, 5.107, 22.166], [2.407, 3.99, 21.885], [7.658, 8.912, 23.706], [0.658, 3.669, 23.7], [6.102, 1.177, 13.262], [9.407, 7.768, 23.274], [9.142, 4.465, 18.144], [4.579, 7.87, 19.385], [7.637, 0.07, 20.065], [2.231, 6.697, 14.23], [2.574, 5.95, 18.076], [9.443, 6.074, 19.485], [4.158, 10.358, 22.182], [1.298, 2.549, 18.972], [9.41, 6.52, 21.687], [2.704, 7.146, 19.624], [7.659, 10.36, 22.184], [5.909, 3.994, 21.887], [7.659, 1.227, 23.659], [2.408, 2.522, 23.282], [0.658, 10.359, 22.183], [9.411, 3.99, 21.882], [7.661, 5.106, 22.163], [0.661, 1.225, 23.659], [4.156, 8.91, 23.702], [0.336, 3.234, 17.191], [4.159, 1.224, 23.658], [3.788, 8.279, 16.395], [4.06, 2.482, 19.403], [4.936, 2.201, 15.641], [0.772, 5.386, 20.014], [5.909, 9.248, 21.895], [7.661, 3.669, 23.697], [5.908, 1.276, 21.7], [5.907, 7.766, 23.273], [7.964, 7.814, 19.615], [9.214, 9.459, 19.537], [7.861, 0.857, 15.202], [4.157, 5.106, 22.165], [2.407, 9.245, 21.891], [7.662, 5.313, 20.124], [9.409, 1.271, 21.701], [10.268, 7.748, 18.594], [7.656, 6.472, 23.637], [0.51, 10.381, 20.049], [2.328, 0.711, 19.474], [2.409, 9.021, 18.933], [4.426, 5.374, 15.512], [4.157, 3.667, 23.698], [6.537, 2.509, 14.576], [4.942, 6.318, 13.719], [6.248, 6.745, 19.628], [4.204, 9.352, 18.004], [8.702, 7.437, 16.251], [4.014, 5.345, 20.088], [6.306, 0.368, 17.781], [2.858, 0.104, 14.768], [1.757, 5.65, 12.82], [9.987, 8.372, 16.912], [3.469, 5.005, 12.888], [8.999, 6.139, 13.991], [7.911, 0.583, 16.96], [10.236, 1.924, 13.978], [7.478, 10.365, 13.406], [2.64, 3.547, 17.026], [2.427, 5.517, 16.147], [6.898, 2.954, 18.94], [6.094, 6.016, 17.887], [9.11, 9.886, 17.546], [4.382, 8.288, 13.337], [5.985, 5.379, 16.339], [5.67, 9.6, 11.173]]}, "structure_after_r2SCAN": {"cell_angstrom": [10.5, 10.5, 29.0], "elements": "O Si O Si O O Si Si O Si O Si O O O O Si O O O O Si Si O O O Si O O O O O Si O O O O Si O O O O Si O O Si Si Si O O O Si O O Si O O O O O O Si Si O O O O O Si Si Si Si O Hf O O Hf O O O Hf Hf O O O Hf O Hf O Hf O O Hf O O O O Hf O O O O O Hf Hf O O Hf Hf O O Hf Hf O Hf O O Hf O O O O O O O O Hf O Hf O Hf O O O O O O Hf O O O Hf Hf Hf Sc O O O O Al Al O O Al Sc Sc O Sc O O O O Al O", "tags": "00111000011111000101011110011001010101110110101111110011011000000000001111222222211212111121222212111111212122222222212111122221112212121111211111111111111111111111", "positions_angstrom": [[10.264, 2.8, 5.572], [2.263, 7.018, 7.116], [0.912, 8.988, 15.78], [8.999, 1.198, 10.917], [3.534, 2.509, 12.985], [3.798, 2.827, 8.361], [10.419, 5.594, 7.611], [8.931, 3.667, 6.08], [3.517, 6.931, 6.113], [8.163, 7.44, 14.706], [5.327, 1.591, 10.096], [4.04, 2.535, 9.917], [8.27, 4.734, 12.027], [1.239, 8.56, 10.686], [2.628, 7.058, 8.696], [5.298, 7.05, 7.937], [6.586, 6.3, 8.529], [0.885, 2.304, 15.611], [7.691, 7.498, 8.594], [8.781, 6.854, 10.833], [1.378, 5.684, 6.933], [7.957, 3.793, 17.673], [4.249, 9.154, 11.828], [9.1, 2.567, 10.073], [10.434, 0.485, 10.721], [4.754, 1.205, 6.419], [3.985, 2.627, 6.756], [7.666, 0.437, 10.359], [1.176, 1.528, 12.796], [5.816, 10.239, 8.39], [1.142, 0.468, 6.202], [7.91, 8.775, 13.869], [9.658, 3.0, 8.642], [3.19, 10.354, 12.082], [2.437, 2.69, 6.208], [5.669, 4.221, 13.262], [10.167, 6.987, 8.388], [7.491, 5.963, 11.312], [4.397, 3.832, 10.834], [8.882, 1.294, 12.529], [7.506, 3.908, 5.294], [1.795, 6.159, 11.121], [6.113, 0.211, 9.934], [3.308, 9.922, 7.512], [0.387, 4.66, 13.072], [5.055, 7.336, 6.349], [0.315, 9.643, 9.961], [9.043, 7.543, 9.408], [6.626, 5.593, 9.981], [8.804, 3.611, 14.216], [9.357, 9.068, 9.656], [4.31, 3.835, 12.449], [1.452, 8.335, 6.608], [1.031, 9.946, 8.608], [2.324, 7.392, 10.273], [2.723, 1.868, 10.588], [5.306, 8.948, 6.126], [3.725, 7.997, 10.838], [6.405, 6.677, 12.259], [5.923, 6.235, 5.484], [10.247, 4.506, 8.794], [1.723, 9.815, 7.186], [6.281, 4.722, 6.055], [6.855, 5.044, 7.544], [4.933, 3.802, 6.127], [8.547, 2.899, 7.463], [9.44, 5.187, 6.39], [0.447, 2.175, 8.056], [0.943, 2.064, 6.487], [4.836, 10.209, 7.084], [2.62, 1.389, 12.156], [9.283, 4.889, 13.31], [3.175, 1.014, 17.446], [3.106, 2.013, 15.764], [0.775, 6.888, 23.497], [0.77, 9.33, 23.559], [9.525, 2.942, 23.136], [2.521, 6.938, 21.539], [4.271, 6.887, 23.496], [2.522, 1.69, 21.555], [2.521, 8.184, 23.128], [2.918, 4.353, 18.943], [8.86, 2.469, 17.22], [9.522, 9.662, 21.746], [6.689, 6.686, 14.923], [6.024, 2.942, 23.136], [4.352, 0.427, 19.872], [5.966, 1.723, 19.41], [0.612, 5.194, 16.14], [2.618, 8.965, 14.852], [6.019, 6.942, 21.538], [7.078, 4.216, 16.337], [0.774, 5.525, 22.02], [2.522, 4.408, 21.739], [7.773, 9.33, 23.561], [0.773, 4.087, 23.555], [6.121, 1.461, 13.187], [9.522, 8.186, 23.129], [9.23, 4.784, 18.023], [4.702, 8.262, 19.2], [7.759, 0.472, 19.909], [2.215, 6.934, 14.146], [2.667, 6.312, 17.945], [9.548, 6.436, 19.341], [4.272, 10.777, 22.037], [1.381, 2.918, 18.873], [9.525, 6.938, 21.542], [2.832, 7.538, 19.47], [7.774, 10.778, 22.039], [6.024, 4.413, 21.742], [7.774, 1.645, 23.514], [2.523, 2.94, 23.137], [0.772, 10.777, 22.037], [9.526, 4.408, 21.737], [7.776, 5.524, 22.018], [0.776, 1.643, 23.513], [4.27, 9.328, 23.557], [0.397, 3.561, 17.101], [4.274, 1.642, 23.512], [3.822, 8.583, 16.28], [4.149, 2.882, 19.275], [4.981, 2.532, 15.551], [0.876, 5.755, 19.873], [6.024, 9.666, 21.749], [7.776, 4.087, 23.551], [6.023, 1.694, 21.555], [6.022, 8.184, 23.128], [8.071, 8.204, 19.49], [9.322, 9.84, 19.411], [7.842, 1.111, 15.137], [4.272, 5.524, 22.02], [2.521, 9.663, 21.746], [7.771, 5.703, 19.981], [9.523, 1.689, 21.556], [10.379, 8.111, 18.471], [7.771, 6.89, 23.492], [0.614, 10.764, 19.907], [2.43, 1.088, 19.345], [2.522, 9.407, 18.798], [4.5, 5.655, 15.46], [4.272, 4.085, 23.553], [6.593, 2.784, 14.501], [5.011, 6.472, 13.64], [6.364, 7.146, 19.487], [4.309, 9.741, 17.83], [8.798, 7.716, 16.147], [4.122, 5.747, 19.941], [6.335, 0.678, 17.674], [2.95, 0.391, 14.703], [1.753, 5.794, 12.811], [10.059, 8.701, 16.791], [3.451, 5.151, 12.892], [9.082, 6.371, 13.901], [7.951, 0.896, 16.888], [10.268, 2.176, 13.927], [7.449, 10.6, 13.379], [2.675, 3.885, 16.905], [2.468, 5.839, 16.043], [6.98, 3.324, 18.842], [6.258, 6.41, 17.748], [9.174, 10.208, 17.406], [4.424, 8.446, 13.304], [6.062, 5.682, 16.26], [5.621, 9.696, 11.131]]}, "run_times": ["melt and quench of 2 cells with the learned potential PET-MAD, 64 runs (164 atoms): 2,060 to 5,225 s each on 4 vCPUs (AMD EPYC, Intel Xeon).", "r²SCAN relaxation, 128 runs (164 atoms): 98 to 963 s each on 16 vCPUs (AMD EPYC, Intel Xeon).", "HSE06 single point, 4 runs (164 atoms): 377 to 1,376 s each on 16 vCPUs (AMD EPYC, Intel Xeon)."]}